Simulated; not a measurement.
{"formula": "V2MnCoIr2Al2", "space_group": "P-4m2", "property": "electric field gradients and quadrupole couplings", "method": {"name": "r²SCAN", "program": "dft", "known_error": "These runs use the DFT code's usual PAW data, as the ground state did."}, "notes": ["The gradients are for atoms at rest. Vzz is the tensor's principal value of largest size. A coupling is the size of eQVzz/h, for the isotope's tabulated quadrupole moment Q (Stone, IAEA, INDC(NDS)-0833, 2021). A site's number counts its element's sites in the structure's order.", "Spin–orbit coupling is left out, which can move the gradients at and beside Ir. In our tests it moved some heavy elements' by next to nothing, and Bi's in Bi₂Se₃ by over half.", "The gradients are those of the magnetic state, whose order, uneven filling of the orbitals or slight distortion can give a site a gradient or an asymmetry that the structure's symmetry forbids. Where it makes a site's atoms differ, the largest is given. An NQR line leaves out the hyperfine field of that order, which would split it.", "The remaining notes are on the crystal's structure and ground state.", "r²SCAN puts the magnetic metals Cr, Fe and Co too low in energy beside many of their compounds, so one that has been made can seem unstable, most of all where that element is among its competing phases.", "r²SCAN can give a metal moments that are too large, or that the real one lacks, and can choose the wrong order."], "caution": "Some of these results are doubtful; see the notes after them.", "structure": {"cell": {"a": 4.208, "c": 5.967}, "sites": [["V", "2g", 0, 0.5, 0.2454], ["Mn", "1a", 0, 0, 0], ["Co", "1c", 0.5, 0.5, 0.5], ["Ir", "1b", 0.5, 0.5, 0], ["Ir", "1d", 0, 0, 0.5], ["Al", "2g", 0, 0.5, 0.739]], "relaxed_in": "r²SCAN", "starting_structure": "a calculated one from the Open Quantum Materials Database"}, "values": {"sites": {"V": {"Vzz_1e21_V_per_m2": -0.87, "asymmetry": 0.73, "isotope": "51V", "quadrupole_coupling_size_MHz": 1.1, "highest_NQR_line_MHz": 0.222}, "Mn": {"Vzz_1e21_V_per_m2": -0.58, "asymmetry": 0.0, "isotope": "55Mn", "quadrupole_coupling_size_MHz": 4.61, "highest_NQR_line_MHz": 1.38}, "Co": {"Vzz_1e21_V_per_m2": -0.14, "asymmetry": 0.0, "isotope": "59Co", "quadrupole_coupling_size_MHz": 1.41, "highest_NQR_line_MHz": 0.302}, "Ir1": {"Vzz_1e21_V_per_m2": -3.22, "asymmetry": 0.0, "Vzz_axis": "along c", "isotope": "191Ir", "quadrupole_coupling_size_MHz": 63.6, "highest_NQR_line_MHz": 31.8}, "Ir2": {"Vzz_1e21_V_per_m2": 3.57, "asymmetry": 0.0, "Vzz_axis": "along c", "isotope": "191Ir", "quadrupole_coupling_size_MHz": 70.5, "highest_NQR_line_MHz": 35.3}, "Al": {"Vzz_1e21_V_per_m2": -0.43, "asymmetry": 0.72, "isotope": "27Al", "quadrupole_coupling_size_MHz": 1.51, "highest_NQR_line_MHz": 0.418}}}, "ground_state": {"method": "r²SCAN", "program": "dft", "energy_above_hull_meV_per_atom": 44, "magnetic_order": "ferrimagnetic", "kind_of_order_is_decided_in_this_method": false}, "notes_on_the_results": {"notes": ["By Löwdin's projections in the DFT code, Ir1's d orbitals hold 8.04 electrons, and dxy + dx²−y² − (dxz + dyz)/2 − dz² is −0.01, with z along the axis of Vzz; Ir2's d orbitals hold 8.09 electrons, and dxy + dx²−y² − (dxz + dyz)/2 − dz² is +0.01, with z along the axis of Vzz. These counts move charge from anions to cations, so they compare only between sites with like neighbours, and to about 0.03 electron. A positive imbalance makes Vzz more positive, but uneven p orbitals, which aren't counted, often outweigh it.", "The gradient at Ir1 and Ir2 is less sure than the known error says.", "At V, Mn, Co and Al, a coarser mesh of k-points may change the gradient by up to a quarter, or by 0.04 × 10²¹ V/m² where it is small.", "The remaining notes are on the crystal's structure and ground state.", "The magnetic order is undecided, since the lowest states are too close to rank with confidence."]}, "run_times": {"this_property": ["r²SCAN single point with electric field gradients (8 atoms, 3,600 k-points, spin-polarised): 5.2 min on 4 vCPUs (Intel Xeon).", "r²SCAN single point with electric field gradients on a coarser k-mesh as a check (8 atoms, 1,694 k-points, spin-polarised): 3.0 min on 4 vCPUs (Intel Xeon).", "r²SCAN single point (8 atoms, 810 k-points, spin-polarised): 98 s on 4 vCPUs (AMD EPYC).", "Together these used 40 vCPU-minutes."]}}